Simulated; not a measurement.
{"formula": "NbV2Ga", "space_group": "P4/mmm", "property": "plasma frequency and Fermi velocity", "method": {"name": "r²SCAN", "program": "The DFT code and BoltzTraP2 26.3.1", "known_error": "In our tests on 28 metals, its plasma frequencies missed the measured ones by 13% in the median and were mostly too high, most of all in the magnets Fe and FeSn, at 1.7 and 2.6 times the measured."}, "notes": ["BoltzTraP2 interpolated the bands from 165 irreducible k-points. The sums over the Fermi surface are at 300 K, without spin–orbit coupling. The plasma frequency is Drude's, unscreened. All electrons are taken to have one mean free path λ, which isn't calculated. Correlations that make electrons heavier are left out.", "These are the figures of the magnetic order that is given, and can change much with that order.", "The remaining notes are on the crystal's structure and ground state.", "r²SCAN can give a metal moments that are too large, or that the real one lacks, and can choose the wrong order.", "r²SCAN's large moments on V made several metals' volumes over 5% too large in our tests."], "structure": {"cell": {"a": 3.22, "c": 5.905}, "sites": [["Nb", "1a", 0, 0, 0], ["V", "2h", 0.5, 0.5, 0.2507], ["Ga", "1b", 0, 0, 0.5]], "relaxed_in": "r²SCAN", "starting_structure": "a calculated one from the Alexandria database"}, "values": {"plasma_frequency_eV": 2.96, "rms_fermi_velocity_1e5_m_per_s": 3.17, "resistivity_times_mean_free_path_1e-16_ohm_m2": 18.7, "lowest_plasma_frequency_eV": 2.01, "highest_plasma_frequency_eV": 3.34, "resistivity_times_mean_free_path_along_best_axis_1e-16_ohm_m2": 14.7, "resistivity_times_mean_free_path_along_worst_axis_1e-16_ohm_m2": 40.2}, "ground_state": {"method": "r²SCAN", "program": "dft", "energy_above_hull_meV_per_atom": 85, "magnetic_order": "antiferromagnetic"}, "notes_on_the_results": {"notes": ["The plasma frequency is 3.34 eV in the ab plane and 2.01 along c, with a root mean square of 2.96. On their own k-mesh, these sums have 0.51 states per eV and atom at the Fermi level.", "The resistivity times λ is 14.7 × 10⁻¹⁶ Ω m² in the ab plane and 40.2 along c, with a harmonic mean of 18.7."]}, "run_times": {"this_property": ["r²SCAN single point with band energies, 3 runs (8 atoms, 720 k-points, spin-polarised): from 13 s (bands at 70 k-points) to 26 s (bands at 320 k-points) on 16 vCPUs (Intel Xeon), summing to 62 s.", "BoltzTraP2, band interpolation and Boltzmann transport, 2 runs (8 atoms, 10 bands): 5 s (70 irreducible k-points) and 5 s (165 irreducible k-points) on 4 vCPUs (AMD EPYC).", "Together these used 17 vCPU-minutes."]}}